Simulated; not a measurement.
{"formula": "Cu2BeSiTe4", "space_group": "I-42m", "property": "point defect", "of": {"defect": "Al on Be's site"}, "method": {"name": "r²SCAN+rVV10 supercell at one k-point, searched from several starting structures in PBEsol, corrected for its size, and set against HSE06's band edges", "program": "VASP 6.6.1, with our DFT code for the band edges and the permittivity, and pydefect 0.10.1 for the correction", "known_error": "Twenty donors' levels were 0.15 eV from measured ones on average, but the seven deeper than 0.1 eV were 0.4 off and the worst 1.4; formation energies were 0.5 eV off for Schottky and Frenkel pairs, nearly all in halides, and a like calculation of neutral oxygen vacancies was 0.8 eV off."}, "notes": ["Charges from +1 to −1 were calculated, in a supercell of 48 atoms whose images lie 10.9 Å apart. There, at one mean-value k-point, away from Γ, VASP relaxed eight defect structures with PBEsol, and then, with r²SCAN+rVV10, the best at each charge that the defect held. A relaxation stops, often at its first step in the second functional, once it is predicted to gain under 4 meV more in the first or 8 meV in the second, and that gain is counted. One that runs out of steps may have up to 50 meV left. The size correction (after Kumagai and Oba) uses a static permittivity of 11.9 to 12.0 by axis.", "Only the nearest neighbours are listed, so longer bonds may be left out.", "The remaining notes are on the crystal's structure and ground state.", "The ground state's two gaps alone don't show whether spin–orbit coupling has inverted the bands.", "r²SCAN+rVV10 puts Cu's and Ag's filled d levels too high, so such a compound's gap is typically 0.6 to 1.1 eV too narrow, and can close.", "With spin–orbit coupling a gap in r²SCAN+rVV10 is usually too narrow, unless the bands are inverted, so it needn't be nearer the real one than the gap without."], "caution": "Some of these results are doubtful; see the notes after them.", "structure": {"cell": {"a": 5.786, "c": 11.838}, "sites": [["Cu", "4d", 0, 0.5, 0.25], ["Be", "2a", 0, 0, 0], ["Si", "2b", 0, 0, 0.5], ["Te", "8i", 0.244, 0.244, 0.1245]], "relaxed_in": "r²SCAN+rVV10", "starting_structure": "a calculated one, made by putting other elements into a structure from the Materials Project or the Crystallography Open Database and relaxing it with the learned potential PET-OMat"}, "values": {"host_band_gap_eV": 0.82, "stable_charges": [1, 0], "further_charges_may_be_stable": true, "transition_levels": [{"charges": "+1/0", "above_valence_band_eV": null, "below_conduction_band_eV": null}], "formation_energy_with_fermi_level_at_valence_band_top_eV": {"+1": 0.19, "0": null}, "formation_energy_with_fermi_level_in_mid_gap_eV": 0.6, "growth_for_these_energies": {"favours_the_defect": "most", "chemical_potentials_from_elements_at_0_K_eV": {"Al": -1.19, "Be": -0.78}, "in_equilibrium_with": ["the phases into which the crystal would decompose, in its place", "solid BeTe from the Materials Project", "solid Cu₄Si from our own calculations", "solid Si₂Te₃ from our own calculations", "solid Cu₃SiTe₄ from Alexandria", "solid CuAlTe₂ from the Materials Project"]}}, "ground_state": {"method": "r²SCAN+rVV10", "program": "our DFT code", "energy_above_hull_meV_per_atom": 33, "magnetic_order": "none"}, "notes_on_the_results": {"notes": ["Aligned by the mean electrostatic potential, HSE06's valence-band top lies 0.42 eV below r²SCAN+rVV10's, and its conduction-band bottom 0.08 eV above r²SCAN+rVV10's, whose gap is 0.31 eV with the supercell's settings. These values leave out spin–orbit coupling, which narrows the ground state's gap by 0.16 eV. Unless it is said below, a deep level stays put while those edges move, so its depth changes by that edge's shift.", "The level (+1/0) isn't settled: at a charge of 0, the search for a trapped electron found only one that has at most a quarter of its orbital on any one atom, and whose depth this method can't give. It isn't known whether the defect can turn negative.", "At a charge of +1, it has 4 Te at 2.63 Å, where Be had 4 Te at 2.48 Å.", "These energies put the crystal 33 meV per atom above its competing phases of other formulas, so it is taken as level with them, which narrows the chemical potentials' range or fixes them.", "At a charge of −1 the extra electrons spread widely from each of the search's usual starting structures that settled in PBEsol, whose conduction band lies too low. So two distorted starting structures were relaxed again at a k-point where that band lies 0.06 eV higher. None gave a settled structure with those electrons localised in the gap. A DX centre isn't ruled out.", "These further numbers aren't settled. At a charge of 0 the search for a trapped electron found one that is bound by 0.00 eV, but only 14% of it lies on its leading atom. The distortion that traps the electron costs 0.18 eV, so that its light would peak at 0.63 eV.", "These numbers aren't settled, and are only for information. With the Fermi level at the valence-band top, the formation energy came out at 0.98 eV or less at a charge of 0. A bound isn't a run's energy, but that of the next charge with a weakly bound carrier added.", "With the Fermi level at the valence-band top, the formation energy is 2.34 eV at a charge of −1. By these runs that charge is never stable, and in a larger cell the defect may not keep it."]}, "run_times": {"this_property": ["Our DFT code, r²SCAN single point, 2 runs (8 atoms): 6 s (75 k-points) and 17 s (200 k-points) on 4 vCPUs.", "Our DFT code, r²SCAN single point with band energies, 3 runs (8 atoms): from 8 s (5×5×5 k-mesh, bands at 4 k-points) to 18 s (147 k-points, bands at 71 k-points) on 4 vCPUs, summing to 35 s.", "Our DFT code, HSE06 single point with band energies (8 atoms, 75 k-points, bands at 3 k-points): 89 s on 16 vCPUs (AMD EPYC).", "Our DFT code, HSE06 single point (8 atoms, 75 k-points): 22 s on 16 vCPUs (AMD EPYC).", "Our DFT code, r²SCAN DFPT Γ-point phonons, permittivity and Born charges with their ground state (8 atoms, 200 k-points, further k-points of its own for the field's response): 2.7 min on 4 vCPUs (AMD EPYC 9R45).", "pydefect, finite-size charge corrections, 11 runs: 1 to 3 s each on 4 vCPUs (AMD EPYC), summing to 23 s.", "Its runs, timed or not, include those on the perfect crystal, and any on an element, but not those behind its hull of competing phases."]}}